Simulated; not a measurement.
{"formula": "C14H19N3", "space_group": "P2_1", "property": "band gap under pressure", "method": {"name": "r²SCAN+rVV10, from cells of slightly less and more volume with the shape and atoms relaxed, at 0 K", "program": "dft", "known_error": "In our tests of r²SCAN on nine mostly stiff crystals without moments, the gap's dE/d ln V was on average 1.0 eV from the measured one and its dE/dP 7 meV per GPa, though a soft crystal's error per GPa can be many times that."}, "notes": ["Its molecules, chains or layers are only weakly bound to one another, so the modulus, and any slope per GPa, is rough.", "The remaining notes are on the crystal's structure and ground state.", "In a crystal of molecules, the gap in r²SCAN+rVV10 was typically 35 to 45% narrower than by G₀W₀ in our tests."], "structure": {"cell": {"a": 7.721, "b": 5.772, "c": 13.718, "beta": 94.95}, "sites": [["C", "2a", 0.0046, 0, 0.236], ["C", "2a", 0.133, 0.5588, 0.0498], ["C", "2a", 0.1349, 0.3969, 0.2641], ["C", "2a", 0.1487, 0.5481, 0.4364], ["C", "2a", 0.1761, 0.7911, 0.7874], ["C", "2a", 0.1979, 0.5307, 0.5361], ["C", "2a", 0.1993, 0.3799, 0.3714], ["C", "2a", 0.2602, 0.5845, 0.8067], ["C", "2a", 0.2785, 0.3663, 0.1936], ["C", "2a", 0.2972, 0.3434, 0.5719], ["C", "2a", 0.3015, 0.1946, 0.4081], ["C", "2a", 0.3184, 0.2309, 0.0304], ["C", "2a", 0.3493, 0.1757, 0.5078], ["C", "2a", 0.4144, 0.5585, 0.211], ["H", "2a", 0.0451, 0.6407, 0.0975], ["H", "2a", 0.0683, 0.6924, 0.4091], ["H", "2a", 0.0587, 0.5212, 0.9803], ["H", "2a", 0.0746, 0.5662, 0.2517], ["H", "2a", 0.1256, 0.9106, 0.2541], ["H", "2a", 0.1582, 0.6632, 0.5856], ["H", "2a", 0.2152, 0.9707, 0.7907], ["H", "2a", 0.2345, 0.6852, 0.0345], ["H", "2a", 0.2523, 0.2107, 0.9573], ["H", "2a", 0.3323, 0.3286, 0.6498], ["H", "2a", 0.3428, 0.2002, 0.2111], ["H", "2a", 0.3454, 0.0624, 0.3596], ["H", "2a", 0.3526, 0.0588, 0.0593], ["H", "2a", 0.3535, 0.7298, 0.2075], ["H", "2a", 0.3949, 0.5563, 0.8317], ["H", "2a", 0.4279, 0.0298, 0.5348], ["H", "2a", 0.4405, 0.327, 0.0226], ["H", "2a", 0.4865, 0.5399, 0.2825], ["H", "2a", 0.5073, 0.5534, 0.1554], ["N", "2a", 0.0069, 0.7331, 0.7598], ["N", "2a", 0.1462, 0.4028, 0.792], ["N", "2a", 0.2027, 0.3445, 0.0929]], "relaxed_in": "r²SCAN+rVV10", "starting_structure": "a measured one from the Crystallography Open Database"}, "values": {"gap_slope_with_pressure_meV_per_GPa": -106, "gap_slope_with_log_volume_eV": 1.2, "least_direct_gap_slope_with_log_volume_eV": 1.08, "hydrostatic_bulk_modulus_GPa": 11.3}, "ground_state": {"method": "r²SCAN+rVV10", "program": "dft", "energy_above_hull_meV_per_atom": 158, "band_gap_eV": 3.22, "magnetic_order": "none"}, "notes_on_the_results": {"notes": ["With 2% less and more volume (steps of 0.02 in ln V), and the shape and atoms relaxed, the pressure changes by +0.25 and −0.21 GPa, which is a bulk modulus of 11.3 GPa. Each 1% of volume changes a by 0.39%, b by 0.36% and c by 0.27%, and the angles too.", "The r²SCAN+rVV10 gap changes by −24 meV when squeezed and by +24 meV when stretched, so dE/d ln V is 1.20 eV and dE/dP is −105.6 meV per GPa.", "The least direct gap changes by −22 meV when squeezed and by +21 meV when stretched, so its dE/d ln V is 1.08 eV and its dE/dP is −95.5 meV per GPa.", "The remaining notes are on the crystal's structure and ground state.", "Its volume ends 6% smaller than in the measured structure from which it began. The calculation leaves out thermal and zero-point expansion."]}, "run_times": {"this_property": ["r²SCAN+rVV10 relaxation in a fixed cell, 9 runs (72 atoms, 80 k-points): from 62 s (1 step) to 3.5 min (11 steps) on 16 vCPUs (Intel Xeon), summing to 19 min.", "r²SCAN+rVV10 single point with band energies, 3 runs (72 atoms, 18 k-points, bands at 34 k-points): 23 to 29 s each on 16 vCPUs (Intel Xeon), summing to 80 s.", "Together these used 5.5 vCPU-hours."]}}